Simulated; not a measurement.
{"material": "amorphous SiO₂/largely crystalline HfO₂ with an oxide layer of 75% P and 25% Ba", "family": "dipole layers between amorphous silica and largely crystalline hafnia", "design": {"dopant": "P", "codopant": "Ba", "share": 25}, "added_cations_1e14_per_cm2": {"Ba": 1.81, "P": 5.44}, "method": "Learned potentials made this structure. NEP89 quenched the two films, and PET-MAD relaxed them, and then, with every mass set to 25 u, melted the middle of the stack at 5000 K, held it at 3200 K for 4.5 ps, cooled it to 1400 K in 9 ps and then to 100 K, and relaxed it. r²SCAN at 500 eV (PAW, Γ point, dipole correction) then relaxed it for up to 12 steps, towards 0.12 eV/Å. Atoms tagged 0 stayed where the potentials put them, and those tagged 2 moved as one body. The undoped stacks' and crystalline oxides' values were calculated beforehand in the DFT code, with the same PAW files. A threshold shift is the vacuum step of a blank, which is the same stack with a layer of HfO₂, less this stack's. In trials with P alone, no chain of bonds joined the silica to the hafnia in 3 of 16 cells. The shift of such a cell is that of two separate faces with the oxide between them, and not of a bonded gate stack.", "check_against_measurements": "This method missed its check: for six elements, differences between mean shifts were 0.32 V off, where 0.25 was allowed and predicting no change gives 0.44. That supports a large change's direction, and not its size. The other quantities are unchecked. No measured shift was compared for Ba. No measured shift was compared for P.", "limits": "There is no silicon channel, gate metal or fixed charge, and the layer was put at the interface by hand. The potentials have no explicit long-range electrostatics. PET-MAD's energies favour large dipoles more than r²SCAN's do, so it probably exaggerates differences between layers. The slab's free faces can set its gap. The melt's height is fixed by an assumed volume for each oxide, which the added thickness mostly repeats.", "note": "This is one small glass. Its step scatters from glass to glass by 0.6 to 1.2 V, depending on the layer, so only the mean of many is a prediction. A state's shares are as the DFT code divides it among the atoms, and another division would give other shares.", "zero_of_the_shifts": "The blank only adds HfO₂ to HfO₂, which should shift nothing, yet its vacuum step lies 0.26 ± 0.05 V from that of the stack with no layer, for an unknown cause. So the zero of these shifts is unsure by about that much, and those from the blank were mostly more negative than the measured ones.", "threshold_shift_of_all_cells_V": {"mean": -0.817, "standard_error": 0.097, "cells": 127, "mean_from_the_stack_with_no_layer": -0.553}, "r2SCAN": {"vacuum_step_hafnia_less_silica_eV": -0.883, "slab_gap_eV": 4.202, "highest_filled_state_shares": {"O": 0.95, "Si": 0.0, "Hf": 0.01, "Ba": 0.0, "P": 0.03}, "lowest_empty_state_shares": {"O": 0.38, "Si": 0.0, "Hf": 0.62, "Ba": 0.0, "P": 0.0}, "threshold_shift_V": -1.116, "largest_force_left_eV_per_angstrom": 0.402, "dopants": {"Ba": {"effective_coordination_number": 5.23, "oxygen_bond_angstrom": 2.763, "share_of_its_oxygens_on_Si": 0.1, "share_of_its_oxygens_on_Hf": 0.5}, "P": {"effective_coordination_number": 3.91, "oxygen_bond_angstrom": 1.536, "share_of_its_oxygens_on_Si": 0.0, "share_of_its_oxygens_on_Hf": 0.74}}, "Si_O_Si_bridges": 48, "oxygens_on_one_Si": 0, "O_O_bonds": 0}, "HSE06_on_that_structure": {"vacuum_step_hafnia_less_silica_eV": -0.973, "slab_gap_eV": 5.333}, "structure_from_the_learned_potentials": {"cell_angstrom": [10.5, 10.5, 30.0], "elements": "O O O O Si O O Si O O O Si O O Si O O Si O O O O O O O O O O Si O Si O Si O O Si O Si O O O O Si O Si O O Si O O Si Si Si O O Si O O O O O Si Si O Si Si O Si Si Si O O O O O O O O O O O Hf Hf O Hf Hf O O O O O O O O O O O O O Hf O Hf O Hf O O O Hf O O O O Hf O O O O O Hf O Hf O Hf Hf Hf Hf Hf Hf Hf Hf O O O Hf Hf O O Hf O O O Hf O Hf Ba P P O O P O O O O O O O O O O O Ba O P O O P O P", "tags": "1011110101001111001100110100100110001000100101010101011100000001010010011121111122212121112221212222221212111222111122121121111121221222222211121111111111111111111111111", "positions_angstrom": [[1.306, 1.937, 9.818], [8.316, 8.392, 5.328], [4.834, 3.937, 11.568], [1.279, 0.363, 11.946], [1.459, 1.892, 11.434], [8.797, 4.699, 12.096], [6.318, 6.711, 5.15], [4.443, 2.367, 11.487], [1.421, 1.264, 5.404], [6.619, 0.574, 10.033], [6.534, 1.057, 5.829], [5.37, 5.598, 5.842], [4.552, 9.386, 10.233], [4.404, 5.073, 9.387], [8.557, 8.852, 11.39], [6.484, 1.914, 16.231], [9.181, 1.003, 5.47], [1.27, 0.757, 8.701], [7.785, 10.096, 12.127], [8.202, 2.124, 11.584], [0.269, 9.429, 5.605], [5.67, 9.144, 5.637], [8.159, 7.412, 12.053], [3.286, 7.432, 9.019], [2.613, 5.385, 7.445], [6.662, 5.6, 10.838], [7.86, 4.992, 8.006], [8.038, 2.604, 7.187], [5.067, 5.364, 10.834], [3.978, 0.631, 5.605], [2.709, 4.539, 6.06], [9.103, 6.163, 9.963], [3.669, 8.03, 10.49], [3.137, 3.019, 6.358], [5.168, 0.045, 7.902], [8.206, 8.943, 8.229], [1.135, 9.867, 9.515], [0.126, 0.5, 5.987], [1.202, 4.577, 5.468], [2.591, 0.856, 7.774], [2.89, 2.356, 12.047], [9.595, 8.329, 7.65], [6.825, 8.054, 5.911], [4.412, 6.81, 11.301], [2.78, 1.459, 6.273], [4.288, 1.572, 10.042], [8.992, 4.563, 5.666], [8.158, 5.981, 11.287], [10.44, 6.802, 5.676], [5.675, 1.539, 12.233], [10.389, 5.257, 6.149], [1.103, 9.486, 11.095], [3.793, 6.082, 8.285], [10.172, 8.914, 11.566], [9.439, 3.622, 9.787], [7.066, 0.965, 11.548], [3.939, 5.173, 5.173], [8.042, 10.459, 7.663], [7.034, 8.044, 7.54], [0.086, 0.824, 7.6], [4.993, 6.322, 7.242], [9.786, 8.22, 6.035], [7.77, 4.099, 6.656], [8.175, 8.87, 9.823], [9.235, 4.966, 8.875], [5.114, 0.25, 9.504], [6.305, 4.276, 5.998], [5.329, 0.082, 6.279], [9.281, 3.307, 11.378], [7.97, 1.132, 6.551], [10.423, 5.112, 7.783], [2.321, 8.442, 11.316], [4.66, 1.401, 18.922], [8.196, 0.635, 17.522], [5.786, 7.055, 24.796], [0.338, 4.932, 15.926], [4.63, 3.424, 21.184], [0.941, 10.477, 15.804], [2.178, 6.162, 19.84], [4.951, 7.508, 16.959], [8.549, 1.804, 23.034], [1.829, 8.8, 24.422], [4.415, 0.052, 23.323], [7.713, 2.104, 20.246], [9.662, 3.554, 23.323], [5.748, 1.782, 20.603], [5.827, 5.298, 22.84], [1.143, 6.84, 17.47], [9.315, 6.485, 17.235], [10.285, 7.151, 21.108], [8.228, 7.05, 24.848], [2.976, 0.051, 24.847], [3.3, 5.302, 23.035], [3.38, 0.474, 15.393], [0.535, 7.053, 24.794], [9.877, 3.548, 21.158], [5.786, 3.551, 24.798], [0.578, 8.8, 22.837], [2.976, 3.551, 24.85], [1.828, 5.301, 24.422], [8.227, 0.051, 24.846], [7.081, 8.8, 24.424], [4.385, 8.591, 19.245], [1.829, 1.799, 24.422], [4.464, 6.957, 21.288], [0.577, 5.302, 22.836], [9.821, 0.106, 21.185], [0.515, 8.968, 20.599], [8.872, 5.399, 19.833], [3.299, 1.803, 23.034], [8.551, 8.801, 23.033], [8.548, 5.302, 23.032], [8.289, 7.175, 18.977], [4.618, 5.404, 18.95], [1.829, 0.321, 20.681], [1.936, 3.747, 20.731], [8.227, 3.553, 24.85], [5.827, 1.793, 22.84], [4.652, 1.334, 16.856], [0.576, 1.792, 22.838], [0.411, 5.305, 20.511], [6.826, 10.313, 20.262], [7.079, 1.8, 24.424], [3.082, 7.283, 17.954], [3.321, 10.272, 19.47], [3.662, 5.187, 20.721], [0.812, 2.066, 20.785], [8.691, 3.519, 19.176], [4.414, 3.553, 23.326], [5.731, 8.621, 20.753], [2.976, 7.051, 24.848], [5.827, 8.799, 22.84], [1.917, 8.751, 19.218], [9.665, 0.052, 23.321], [7.079, 5.301, 24.424], [3.299, 8.801, 23.033], [0.536, 3.553, 24.792], [4.414, 7.053, 23.323], [5.786, 0.052, 24.796], [0.535, 0.052, 24.794], [6.446, 3.684, 18.947], [8.593, 0.308, 19.511], [7.266, 7.514, 20.599], [9.665, 7.052, 23.321], [9.159, 9.041, 15.83], [3.939, 4.459, 16.083], [8.011, 1.807, 16.49], [0.216, 4.671, 18.423], [3.48, 3.044, 16.596], [5.873, 4.892, 18.203], [8.496, 3.104, 17.183], [5.448, 4.513, 16.748], [6.695, 8.6, 15.417], [0.235, 2.828, 12.024], [2.645, 0.496, 17.641], [3.156, 5.534, 16.813], [9.508, 8.962, 19.179], [6.919, 5.936, 18.09], [8.834, 1.495, 15.267], [3.987, 4.5, 14.616], [7.159, 8.497, 17.839], [0.904, 2.649, 15.165], [4.528, 0.076, 21.186], [6.007, 8.593, 16.755], [10.078, 1.881, 19.192], [5.349, 9.977, 17.046], [2.352, 10.212, 16.274], [2.663, 8.75, 16.518], [0.158, 5.702, 17.202]]}, "structure_after_r2SCAN": {"cell_angstrom": [10.5, 10.5, 30.0], "elements": "O O O O Si O O Si O O O Si O O Si O O Si O O O O O O O O O O Si O Si O Si O O Si O Si O O O O Si O Si O O Si O O Si Si Si O O Si O O O O O Si Si O Si Si O Si Si Si O O O O O O O O O O O Hf Hf O Hf Hf O O O O O O O O O O O O O Hf O Hf O Hf O O O Hf O O O O Hf O O O O O Hf O Hf O Hf Hf Hf Hf Hf Hf Hf Hf O O O Hf Hf O O Hf O O O Hf O Hf Ba P P O O P O O O O O O O O O O O Ba O P O O P O P", "tags": "1011110101001111001100110100100110001000100101010101011100000001010010011121111122212121112221212222221212111222111122121121111121221222222211121111111111111111111111111", "positions_angstrom": [[1.284, 1.931, 9.812], [8.316, 8.392, 5.328], [4.87, 3.944, 11.554], [1.313, 0.364, 11.923], [1.453, 1.905, 11.431], [8.82, 4.711, 12.098], [6.318, 6.711, 5.15], [4.444, 2.388, 11.454], [1.421, 1.264, 5.404], [6.611, 0.54, 10.032], [6.534, 1.057, 5.829], [5.37, 5.598, 5.842], [4.498, 9.422, 10.222], [4.411, 5.087, 9.392], [8.556, 8.858, 11.381], [6.524, 3.052, 15.383], [9.181, 1.003, 5.47], [1.27, 0.757, 8.701], [7.814, 10.123, 12.129], [8.183, 2.128, 11.514], [0.269, 9.429, 5.605], [5.67, 9.144, 5.637], [8.158, 7.426, 12.039], [3.283, 7.442, 8.995], [2.613, 5.385, 7.445], [6.676, 5.606, 10.844], [7.86, 4.992, 8.006], [8.038, 2.604, 7.187], [5.076, 5.388, 10.842], [3.978, 0.631, 5.605], [2.709, 4.539, 6.06], [9.104, 6.17, 9.955], [3.658, 8.042, 10.469], [3.137, 3.019, 6.358], [5.168, 0.045, 7.902], [8.206, 8.943, 8.229], [1.124, 9.861, 9.501], [0.126, 0.5, 5.987], [1.202, 4.577, 5.468], [2.591, 0.856, 7.774], [2.884, 2.424, 11.968], [9.595, 8.329, 7.65], [6.825, 8.054, 5.911], [4.452, 6.855, 11.25], [2.78, 1.459, 6.273], [4.308, 1.606, 10.004], [8.992, 4.563, 5.666], [8.168, 5.988, 11.287], [10.44, 6.802, 5.676], [5.662, 1.541, 12.213], [10.389, 5.257, 6.149], [1.111, 9.488, 11.082], [3.793, 6.082, 8.285], [10.165, 8.959, 11.583], [9.429, 3.628, 9.781], [7.052, 0.974, 11.532], [3.939, 5.173, 5.173], [8.042, 10.459, 7.663], [7.034, 8.044, 7.54], [0.086, 0.824, 7.6], [4.993, 6.322, 7.242], [9.786, 8.22, 6.035], [7.77, 4.099, 6.656], [8.18, 8.877, 9.82], [9.235, 4.966, 8.875], [5.101, 0.26, 9.498], [6.305, 4.276, 5.998], [5.329, 0.082, 6.279], [9.266, 3.31, 11.371], [7.97, 1.132, 6.551], [10.423, 5.112, 7.783], [2.301, 8.42, 11.297], [4.677, 2.579, 18.126], [8.138, 1.719, 16.748], [5.805, 8.204, 23.937], [0.151, 6.344, 15.004], [4.666, 4.582, 20.326], [1.06, 11.721, 14.921], [2.203, 7.312, 18.961], [4.954, 8.681, 16.257], [8.568, 2.952, 22.175], [1.848, 9.949, 23.563], [4.434, 1.201, 22.464], [7.702, 3.279, 19.364], [9.681, 4.703, 22.464], [5.761, 2.903, 19.816], [5.846, 6.447, 21.981], [1.106, 8.109, 16.578], [9.268, 7.78, 16.548], [10.269, 8.296, 20.183], [8.247, 8.199, 23.99], [2.995, 1.2, 23.988], [3.319, 6.451, 22.176], [3.539, 1.617, 14.607], [0.554, 8.202, 23.935], [9.896, 4.671, 20.288], [5.805, 4.7, 23.939], [0.597, 9.949, 21.978], [2.996, 4.7, 23.991], [1.847, 6.45, 23.563], [8.246, 1.2, 23.988], [7.1, 9.949, 23.565], [4.281, 9.723, 18.471], [1.848, 2.948, 23.564], [4.491, 8.1, 20.426], [0.596, 6.451, 21.977], [9.861, 1.3, 20.338], [0.527, 10.146, 19.756], [8.907, 6.482, 19.015], [3.318, 2.952, 22.175], [8.57, 9.95, 22.174], [8.567, 6.451, 22.173], [8.33, 8.324, 18.395], [4.677, 6.518, 18.117], [1.844, 1.472, 19.85], [1.948, 4.891, 19.854], [8.246, 4.702, 23.991], [5.846, 2.942, 21.982], [4.706, 2.524, 16.074], [0.595, 2.941, 21.979], [0.441, 6.431, 19.656], [6.895, 11.505, 19.675], [7.098, 2.948, 23.566], [3.045, 8.464, 17.155], [3.332, 11.443, 18.639], [3.705, 6.336, 19.862], [0.823, 3.202, 19.934], [8.7, 4.641, 18.289], [4.433, 4.702, 22.468], [5.809, 9.733, 19.837], [2.996, 8.2, 23.989], [5.846, 9.948, 21.981], [1.871, 9.942, 18.354], [9.684, 1.201, 22.462], [7.098, 6.45, 23.566], [3.318, 9.95, 22.174], [0.555, 4.702, 23.933], [4.433, 8.202, 22.465], [5.806, 1.201, 23.937], [0.554, 1.201, 23.935], [6.526, 4.832, 17.934], [8.569, 1.458, 18.735], [7.318, 8.548, 20.027], [9.684, 8.201, 22.462], [9.474, 10.095, 15.004], [3.965, 5.678, 15.265], [8.029, 2.832, 15.656], [0.23, 5.875, 17.484], [3.588, 4.255, 15.817], [5.938, 6.104, 17.326], [8.63, 4.139, 16.262], [5.493, 5.838, 15.848], [7.02, 9.687, 15.176], [0.228, 2.848, 11.997], [2.657, 1.717, 16.807], [3.125, 6.702, 16.012], [9.488, 10.132, 18.38], [6.97, 7.172, 17.326], [8.845, 2.418, 14.462], [3.97, 5.719, 13.8], [6.834, 9.688, 17.692], [0.707, 3.912, 14.84], [4.528, 1.21, 20.329], [6.027, 9.759, 16.303], [10.093, 3.016, 18.319], [5.342, 11.151, 16.382], [2.44, 11.416, 15.443], [2.696, 9.95, 15.697], [0.086, 6.997, 16.349]]}, "run_times": ["melt and quench of 2 cells with the learned potential PET-MAD, 64 runs (169 atoms): 2,009 to 7,471 s each on 4 vCPUs (AMD EPYC, Intel Xeon).", "r²SCAN relaxation, 128 runs (169 atoms): 152 to 1,384 s each on 16 vCPUs (AMD EPYC, Intel Xeon).", "HSE06 single point, 4 runs (169 atoms): 619 to 763 s each on 16 vCPUs (AMD EPYC)."]}